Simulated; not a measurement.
{"formula": "Cs3CdCl5", "space_group": "I4/mcm", "property": "phonon spectrum", "method": {"name": "harmonic phonons by finite displacements in r²SCAN+rVV10", "program": "The DFT code for the forces and phonopy 4.13 for the interpolation, with our own scripts for the force constants and sums", "known_error": "In our tests of r²SCAN on insulators without moments, the highest optical frequency at Γ, without any longitudinal shift, was typically 1.3% from the measured one (91 crystals) and the entropy at 298 K 1.2% (62), with nine in ten within about 6 and 4%, but one soft polar mode was 30% too low."}, "notes": ["The force constants are from frozen waves at 4 distinct wavevectors, on a superlattice that is at least 18 Å across.", "The LO–TO splitting is from Born charges and ε∞ found by perturbation theory with r²SCAN.", "The optical frequencies at Γ are without the shift of the longitudinal modes.", "The sums over the modes are given whether or not the crystal survives to each temperature, and leave out anharmonicity and thermal expansion.", "An instability between the calculated wavevectors could be missed, as could a weak one to a uniform strain.", "The Debye temperature is that of a Debye spectrum with the same mean frequency, and can lie far from the usual one, which rests on the sound waves.", "The dispersion's lines are in the reciprocal axes of the conventional cell, and run from Γ up to the wave that doubles the primitive cell. A point with * is interpolated, which is least sure for the lowest branches, and can make a real mode imaginary. At ζ = 0 the longitudinal modes have their shift for that direction.", "Wavevectors q are in the reciprocal axes of the conventional cell.", "The remaining notes are on the crystal's structure and ground state.", "The gap of a halide in r²SCAN+rVV10 is typically 25 to 35% too narrow, by our tests."], "structure": {"cell": {"a": 9.035, "c": 15.183}, "sites": [["Cs", "4a", 0, 0, 0.25], ["Cs", "8h", 0.156, 0.656, 0], ["Cd", "4b", 0, 0.5, 0.25], ["Cl", "4c", 0, 0, 0], ["Cl", "16l", 0.1532, 0.6532, 0.3479]], "relaxed_in": "r²SCAN+rVV10", "starting_structure": "a calculated one from the Materials Cloud three-dimensional crystals database, as copied in the data set Massive Atomic Diversity"}, "values": {"has_imaginary_modes": false, "highest_frequency_cm-1": 288, "optical_frequencies_at_gamma_cm-1": [25, 25, 35, 36, 42, 42, 46, 46, 49, 49, 49, 52, 54, 54, 61, 64, 65, 65, 65, 72, 74, 75, 75, 79, 79, 79, 79, 84, 88, 91, 91, 92, 95, 96, 104, 107, 107, 115, 117, 126, 126, 132, 132, 264, 264, 266, 266, 273, 273, 276, 277], "highest_longitudinal_frequency_at_gamma_cm-1": 288, "frequencies_at_zone_boundary_cm-1": {"q = (1/2, 1/2, 0)": [17, 30, 31, 34, 34, 38, 40, 41, 42, 46, 46, 47, 48, 51, 52, 57, 60, 63, 65, 65, 65, 66, 67, 67, 70, 70, 73, 80, 83, 84, 85, 85, 85, 87, 92, 92, 96, 96, 111, 114, 117, 124, 126, 127, 137, 142, 263, 265, 267, 272, 272, 274, 277, 282], "q = (1/2, 0, 1/2)": [24, 24, 30, 30, 34, 34, 43, 43, 47, 47, 49, 49, 51, 51, 54, 54, 59, 59, 61, 61, 65, 65, 68, 68, 73, 73, 75, 75, 78, 78, 85, 85, 88, 88, 96, 96, 99, 99, 112, 112, 118, 118, 130, 130, 137, 137, 264, 264, 269, 269, 276, 276, 278, 278], "q = (0, 0, 1)": [25, 30, 30, 36, 36, 38, 44, 44, 44, 49, 49, 51, 51, 52, 53, 56, 61, 64, 64, 64, 64, 66, 66, 68, 70, 72, 76, 77, 78, 80, 82, 82, 83, 93, 93, 96, 97, 109, 109, 111, 114, 126, 126, 127, 133, 133, 263, 263, 268, 268, 272, 277, 279, 288]}, "dispersion_cm-1": {"(ζ, 0, 0)": {"ζ = 0": [0, 0, 0, 25, 25, 35, 35, 42, 42, 46, 46, 49, 49, 50, 52, 54, 54, 61, 64, 65, 65, 65, 72, 74, 75, 75, 79, 79, 79, 81, 84, 88, 91, 92, 95, 96, 104, 107, 107, 108, 115, 117, 126, 131, 132, 146, 264, 264, 266, 273, 273, 276, 277, 279], "ζ = 1/2*": [27, 28, 29, 31, 33, 36, 42, 44, 45, 46, 47, 49, 49, 52, 53, 54, 55, 58, 62, 63, 66, 66, 71, 71, 72, 73, 73, 76, 79, 81, 82, 84, 87, 88, 93, 97, 100, 103, 108, 113, 116, 120, 129, 129, 134, 140, 263, 265, 268, 272, 273, 277, 278, 279], "ζ = 1": [25, 30, 30, 36, 36, 38, 44, 44, 44, 49, 49, 51, 51, 52, 53, 56, 61, 64, 64, 64, 64, 66, 66, 68, 70, 72, 76, 77, 78, 80, 82, 82, 83, 93, 93, 96, 97, 109, 109, 111, 114, 126, 126, 127, 133, 133, 263, 263, 268, 268, 272, 277, 279, 288]}, "(ζ, ζ, 0)": {"ζ = 0": [0, 0, 0, 25, 25, 35, 35, 42, 42, 46, 46, 49, 49, 50, 52, 54, 54, 61, 64, 65, 65, 65, 72, 74, 75, 75, 79, 79, 79, 81, 84, 88, 91, 92, 95, 96, 104, 107, 107, 108, 115, 117, 126, 131, 132, 146, 264, 264, 266, 273, 273, 276, 277, 279], "ζ = 1/4*": [18, 21, 23, 32, 33, 34, 38, 43, 43, 45, 47, 47, 49, 52, 53, 54, 57, 60, 61, 62, 66, 66, 69, 70, 72, 74, 74, 80, 82, 83, 84, 85, 90, 92, 92, 95, 95, 105, 110, 114, 115, 119, 126, 129, 135, 144, 264, 265, 266, 273, 273, 275, 277, 281], "ζ = 1/2": [17, 30, 31, 34, 34, 38, 40, 41, 42, 46, 46, 47, 48, 51, 52, 57, 60, 63, 65, 65, 65, 66, 67, 67, 70, 70, 73, 80, 83, 84, 85, 85, 85, 87, 92, 92, 96, 96, 111, 114, 117, 124, 126, 127, 137, 142, 263, 265, 267, 272, 272, 274, 277, 282]}, "(0, 0, ζ)": {"ζ = 0": [0, 0, 0, 25, 25, 35, 41, 42, 42, 46, 46, 49, 49, 49, 52, 54, 54, 64, 65, 65, 65, 68, 72, 74, 75, 75, 79, 79, 79, 79, 84, 91, 91, 92, 92, 96, 104, 107, 107, 115, 117, 123, 126, 126, 132, 132, 264, 264, 266, 266, 273, 276, 277, 288], "ζ = 1/2*": [19, 19, 27, 31, 32, 32, 43, 43, 43, 46, 47, 47, 49, 49, 53, 53, 59, 62, 62, 67, 68, 70, 71, 71, 73, 74, 74, 75, 81, 81, 84, 86, 87, 92, 92, 96, 101, 108, 108, 113, 115, 125, 126, 126, 133, 133, 263, 263, 267, 267, 273, 276, 278, 288], "ζ = 1": [25, 30, 30, 36, 36, 38, 44, 44, 44, 49, 49, 51, 51, 52, 53, 56, 61, 64, 64, 64, 64, 66, 66, 68, 70, 72, 76, 77, 78, 80, 82, 82, 83, 93, 93, 96, 97, 109, 109, 111, 114, 126, 126, 127, 133, 133, 263, 263, 268, 268, 272, 277, 279, 288]}}, "density_of_states": {"bin_width_cm-1": 20, "percent_of_modes": [1, 11, 21, 21, 15, 8, 8, 1, 0, 0, 0, 0, 0, 13, 1]}, "mean_frequency_cm-1": 102, "mean_frequency_by_element_cm-1": {"Cs": 56, "Cd": 107, "Cl": 129}, "debye_temperature_of_the_mean_frequency_K": 196, "widest_gap_cm-1": 117, "branch_groups": [{"branches": 46, "range_cm-1": [0, 146], "kinetic_energy_percent": {"Cl": 51, "Cs": 39, "Cd": 10}}, {"branches": 8, "range_cm-1": [263, 288], "kinetic_energy_percent": {"Cl": 84, "Cd": 16}}], "zero_point_energy_meV_per_atom": 19.0, "vibrational_free_energy_meV_per_atom": {"50 K": 17, "100 K": 7, "200 K": -26, "298 K": -71, "600 K": -253, "1000 K": -554}, "vibrational_entropy_J_per_K_mol_atoms": {"50 K": 11.5, "100 K": 23.8, "200 K": 39.1, "298 K": 48.6, "600 K": 65.8, "1000 K": 78.5}, "isochoric_heat_capacity_J_per_K_mol_atoms": {"50 K": 14.9, "100 K": 20.4, "200 K": 23.4, "298 K": 24.2, "600 K": 24.8, "1000 K": 24.9}, "isochoric_specific_heat_at_298_K_J_per_g_K": 0.316, "mean_on_site_force_constant_N_per_m": {"Cs": 29, "Cd": 127, "Cl": 49}, "rms_displacement_along_one_axis_at_298_K_Å": {"Cs": 0.172, "Cd": 0.162, "Cl": 0.194}, "rms_displacement_along_one_axis_at_0_K_Å": {"Cs": 0.052, "Cd": 0.049, "Cl": 0.073}, "rms_displacement_by_axis_at_298_K_Å": {"Cs": {"c": 0.19, "perpendicular to c": 0.161}, "Cd": {"c": 0.136, "perpendicular to c": 0.173}, "Cl": {"c": 0.201, "perpendicular to c": 0.191}}}, "ground_state": {"method": "r²SCAN+rVV10", "program": "dft", "energy_above_hull_meV_per_atom": 28, "magnetic_order": "none"}, "notes_on_the_results": {"notes": ["The zone's boundary is listed only where a wave doubles the cell. The softest mode there has 36% of its kinetic energy on Cs, 34% on Cl and 30% on Cd."]}, "run_times": {"this_property": ["r²SCAN+rVV10 single point (18 atoms, 32 k-points): 21 s on 4 vCPUs (AMD EPYC).", "r²SCAN+rVV10 single point, 41 runs: from 11 s (18 atoms, 32 k-points) to 27 s (36 atoms, 16 k-points) on 16 vCPUs (AMD EPYC), summing to 13 min.", "r²SCAN DFPT permittivity and Born charges with their ground state (18 atoms, 16 k-points, further k-points of its own for the field's response): 16 s on 16 vCPUs (AMD EPYC).", "phonopy, phonon spectrum and thermal properties from given force constants (18 atoms): 3 s on 4 vCPUs (AMD EPYC).", "phonopy, phonon density of states from given force constants (18 atoms): 2 s on 4 vCPUs (AMD EPYC).", "phonopy, phonon dispersion from given force constants (18 atoms): 2 s on 4 vCPUs (AMD EPYC).", "Together these used 3.6 vCPU-hours."]}}